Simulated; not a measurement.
{"formula": "KCuCl3", "space_group": "P2_1/c", "property": "magnetic ground state among collinear orders", "method": {"name": "r²SCAN+rVV10", "program": "dft", "known_error": "On insulators without a U in our tests, it told rightly whether a magnet has a net moment or is an antiferromagnet in 124 of 135, missed measured ordered moments by 0.4 μB on average, and gave an order to 9 of 22 that really have none. Its competing phases and elements may have used any of our builds. Put on one zero, their energies agreed within 0.13 meV per atom in nine of ten, but about one magnetic run in fifty ended in another state."}, "notes": ["The moments are spins alone, and a site's is that within a sphere whose radius is about 0.4 of its atom's shortest bond.", "A label such as Cl1 counts that element's sites, in the structure's order.", "Without a U, the gap in r²SCAN+rVV10 of a compound with moments on an open d shell can be several times too narrow."], "caution": "Some of these results are doubtful; see the notes after them.", "structure": {"cell": {"a": 3.902, "b": 12.196, "c": 10.529, "beta": 76.25}, "sites": [["K", "4e", 0.4972, 0.1647, -0.0064], ["Cu", "4e", 0.222, 0.0508, 0.6361], ["Cl", "4e", -0.1476, 0.1962, 0.6767], ["Cl", "4e", 0.1, 0.4984, 0.3459], ["Cl", "4e", 0.3613, 0.0878, 0.4164]], "relaxed_in": "r²SCAN+rVV10", "starting_structure": "a calculated one from the Materials Project"}, "values": {"magnetic_order": "antiferromagnetic", "kind_of_order_is_decided_in_this_method": true, "net_moment_μB_per_formula_unit": 0.0, "site_moments_μB": {"Cu": [0.56, -0.56], "Cl1": [0.08, -0.08], "Cl2": [0.07, -0.07]}, "list_of_orders": [{"order": "the ground state's order (spins opposed in all of the Cu–Cu pairs at 3.39 Å, 1/3 at 3.90 Å and none at 6.63 Å)", "energy_meV_per_magnetic_atom": -10.8}, {"order": "spins opposed in all of the Cu–Cu pairs at 3.39 Å, 2/3 at 3.90 Å and half at 6.63 Å", "energy_meV_per_magnetic_atom": -10.3}, {"order": "spins opposed in none of the Cu–Cu pairs at 3.39 Å, all at 3.90 Å and all at 6.63 Å", "energy_meV_per_magnetic_atom": -10.0}, {"order": "spins opposed in all of the Cu–Cu pairs at 3.39 Å, 1/3 at 3.90 Å and all at 6.63 Å", "energy_meV_per_magnetic_atom": -9.9}, {"order": "parallel spins", "energy_meV_per_magnetic_atom": 0}]}, "ground_state": {"method": "r²SCAN+rVV10", "program": "dft", "energy_above_hull_meV_per_atom": 22}, "notes_on_the_results": {"notes": ["By their coarse meshes of k-points, the list's energies can be several meV off.", "The crystal's relaxation moved far from the starting structure.", "The crystal lies 22 meV per atom above another structure of this formula, a measured one (COD 1528208) in space group P2_1/c too but with its atoms arranged differently.", "Spins are opposed in all of the Cu–Cu pairs at 3.39 Å and in 1/3 at 3.90 Å. The spins form alternating (012) layers, 1.9 to 2.8 Å apart.", "This is the lowest state found from 19 collinear starts. The list's distances and energies, per Cu, are from rougher runs with fewer k-points, on the structure relaxed from parallel spins. With the full k-points, and relaxed only where that promised a gain, this state lies 10.8 meV per Cu below parallel spins. Relaxing this order promised next to no gain, so its structure is the one to which the parallel start relaxed. The list leaves out further states, from −9.7 up."]}}